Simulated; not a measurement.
{"formula": "Ba4Fe3O10", "space_group": "I4/mmm", "property": "Bader charges", "method": {"name": "r²SCAN+U (U = 2.5 eV on Fe), with Bader's analysis of the density", "program": "our DFT code", "known_error": "In our tests on over 100 crystals, our DFT code's and VASP's mean charges of an element differed by 0.01 e in the median, and by about 0.3 e at most, in perchlorates, where our DFT code's match a calculation with all the electrons."}, "notes": ["Sites are numbered by element in the order of the structure's list, and are given only where an element's atoms differ by 0.05 e or more.", "A Bader charge is not an oxidation state: in a salt it's usually smaller, and in an alloy it also counts how the atoms share the space.", "Our own script averages the atoms' charges, and gives any maximum of the density on a bond between two like atoms of a non-metal or metalloid to those atoms.", "Electrons between the atoms, as in an electride, count as an atom's unless the density has a maximum there.", "The remaining notes are on the crystal's structure and ground state.", "r²SCAN+U can choose the wrong magnetic order, or give one to a crystal that really has none."], "caution": "The crystal's structure or ground state is in some doubt; see the notes after the results.", "structure": {"cell": {"a": 3.98, "c": 28.997}, "sites": [["Ba", "4e", 0, 0, 0.2991], ["Ba", "4e", 0, 0, 0.4321], ["Fe", "2a", 0, 0, 0], ["Fe", "4e", 0, 0, 0.137], ["O", "4c", 0, 0.5, 0], ["O", "4e", 0, 0, 0.0708], ["O", "4e", 0, 0, 0.2028], ["O", "8g", 0, 0.5, 0.1375]], "relaxed_in": "r²SCAN+U (U = 2.5 eV on Fe)", "starting_structure": "a calculated one from the Alexandria database"}, "values": {"mean_charges_e": {"Ba": 1.57, "Fe": 1.93, "O": -1.2}, "charges_of_unlike_sites_e": {"O1": -1.21, "O2": -1.18, "O3": -1.25, "O4": -1.19}, "mean_basin_volumes_Å3": {"Ba": 21.3, "Fe": 7.1, "O": 12.3}}, "ground_state": {"method": "r²SCAN+U", "program": "our DFT code", "energy_above_hull_meV_per_atom": 24, "magnetic_order": "ferromagnetic"}, "notes_on_the_results": {"notes": ["The remaining notes are on the crystal's structure and ground state.", "Another structure of this formula, one built by analogy with a form of Ba₄Ru₃O₁₀, in space group Cmce, lies 10 meV per atom below the crystal.", "The Fe ions lie on a symmetry axis and, by a rough count from the net moment, may have their d level partly filled, and no run started from a Jahn–Teller distortion that alternates from ion to ion. So r²SCAN+U could have missed a gap that needs such a distortion, or an order of the orbitals or charges.", "The crystal comes out as a metal with its U, which suits insulators: a U favours moments, and an order of charges or orbitals that would open a gap can be missed."]}, "run_times": {"this_property": ["Our DFT code, r²SCAN+U single point with Bader charges (17 atoms, 400 k-points, spin-polarised): 56 s on 16 vCPUs (Intel Xeon)."]}}